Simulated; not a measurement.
{"formula": "RbCuTiS3", "space_group": "P2_1/m", "property": "band gap", "method": {"name": "HSE06, without phonons or spin–orbit coupling, but for the values that name the coupling", "program": "dft", "known_error": "In our tests on nine compounds of Cu with an early transition metal, HSE06 was usually too wide, by 0.3 eV on average, and in two such oxides of Ag it was within 0.25."}, "notes": ["Coordinates of k are in the reciprocal axes of the conventional cell."], "values": {"band_gap_eV": 0.96, "gap_type": "indirect", "valence_top_at": "Γ", "conduction_bottom_at": "zone-boundary point k = (0, 0, 0.5)", "least_direct_gap_eV": 1.05, "least_direct_gap_at": "Γ", "band_gap_with_spin_orbit_eV": 0.96}, "structure": {"cell": {"a": 8.505, "b": 3.639, "c": 9.284, "beta": 114.5}, "sites": [["Rb", "2e", 0.2347, 0.25, 0.2592], ["Cu", "2e", 0.0819, 0.25, 0.6054], ["Ti", "2e", 0.6859, 0.25, 0.1606], ["S", "2e", 0.129, 0.25, 0.8623], ["S", "2e", 0.5228, 0.25, 0.8636], ["S", "2e", 0.7768, 0.25, 0.44]], "relaxed_in": "r²SCAN", "starting_structure": "a calculated one from the Alexandria database"}, "ground_state": {"method": "r²SCAN", "program": "dft", "energy_above_hull_meV_per_atom": 7, "band_gap_eV": 0.31, "magnetic_order": "none"}, "notes_on_the_results": {"notes": ["Spin–orbit coupling doesn't change the gap in r²SCAN on this structure, and so is taken not to change HSE06's."]}, "run_times": {"this_property": ["HSE06 single point with band energies (12 atoms, 72 k-points, bands at 3 k-points): 39 s on 16 vCPUs (Intel Xeon).", "HSE06 single point (12 atoms, 72 k-points): 24 s on 16 vCPUs (Intel Xeon).", "r²SCAN+SOC single point with band energies (12 atoms, 60 k-points, with a search for the band edges over many further k-points): 14 s on 16 vCPUs (Intel Xeon).", "Together these used 21 vCPU-minutes.", "Of these, the runs added for a study of the band edges with spin–orbit coupling (methods run: r²SCAN+SOC) used 3.7 vCPU-minutes.", "A calculation may also rest on runs that weren't added for it."]}}